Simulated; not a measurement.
{"formula": "La7Co2Zn2", "space_group": "Cmmm", "property": "orbital make-up of the electronic states", "method": {"name": "r²SCAN, with Löwdin's projections of the states", "program": "our DFT code", "known_error": "In our tests on 61 crystals, our DFT code and VASP agreed within 0.05 eV on a centre and 1 point on a share nine times in ten, but another choice of orbitals often changes a share by 10 to 60% of itself, and typically moves a centre by 0.1 eV, or by 0.3 for an early metal's d and 0.7 for a metal's p."}, "notes": ["Our DFT code projects the states on free atoms' orbitals, made orthogonal by Löwdin's method, and our own script averages over energy, so counts and shares are approximate.", "A shell's centre is the mean energy of the middle 80% of its filled states, over all its element's atoms, and its marks are the means around their 10% and 90% points. Its count includes its share of the bonds, so a formally empty shell has one too.", "In our tests against measurement (in arXiv:1505.05245 and arXiv:2007.11150), r²SCAN put the d states of Zn and Cd 1.6 to 3.2 eV too high.", "Energies are from the Fermi level, and states are counted down to −12 eV, or −17 for La 5d and Zn 3d. A shell may have gaps between its marks, so its centre is a mean and needn't be a level. Weight in a distant band can pull a mark far out, and the centre too.", "Densities of states are of both spins, and are converged to about 5%, except beside narrow peaks and in dips. Those at the Fermi level are averaged over about 0.1 eV, so beside a steep edge they take in its tail.", "The rest of the states lies in shells that aren't named, such as most elements' outer s, or in no orbital, as between the atoms. Most metals' empty p shells aren't projected on, so their neighbours' counts and shares take in part of that weight.", "The d shell of La is wide enough to take in part of the neighbours' states, so its weight in the filled states and at the Fermi level can be too high.", "The f shell of La is empty in the free atom, so its count is mixed in from other states, and its weight in the filled states and at the Fermi level depends much on the projection.", "The remaining notes are on the crystal's structure and ground state.", "r²SCAN puts the magnetic metals Cr, Fe and Co too low in energy beside many of their compounds, so one that has been made can seem unstable, most of all where that element is among its competing phases."], "values": {"filled_shells": {"La 5d": {"electrons_per_atom": 2.4, "centre_eV": -1.38, "lower_mark_eV": -3.0, "upper_mark_eV": -0.2}, "La 4f": {"electrons_per_atom": 0.2, "centre_eV": -1.17, "lower_mark_eV": -2.4, "upper_mark_eV": -0.1}, "Co 3d": {"electrons_per_atom": 7.9, "centre_eV": -1.69, "lower_mark_eV": -2.1, "upper_mark_eV": -1.1}, "Zn 3d": {"electrons_per_atom": 10.0, "centre_eV": -7.01, "lower_mark_eV": -7.4, "upper_mark_eV": -6.8}}, "states_at_the_fermi_level_per_eV_per_atom": 1.14, "mean_states_per_eV_per_atom_in_ranges_from_the_fermi_level": {"−1.5 to 0 eV": 0.97, "−0.3 to 0 eV": 1.21, "0 to 0.3 eV": 0.95, "0 to 1.5 eV": 1.23}, "shares_at_the_fermi_level_percent": {"La 5d": 63, "Co 3d": 8, "La 4f": 7, "the rest": 22}, "states_at_the_fermi_level_per_eV_per_atom_of_its_element": {"La 5d": 1.13, "La 4f": 0.12, "Co 3d": 0.48, "Zn 3d": 0.013}}, "structure": {"cell": {"a": 7.843, "b": 11.525, "c": 7.047}, "sites": [["La", "2a", 0, 0, 0], ["La", "4l", 0, 0.5, 0.2513], ["La", "8m", 0.25, 0.25, 0.2529], ["Co", "4i", 0, 0.3, 0], ["Zn", "4h", 0.1557, 0, 0.5]], "relaxed_in": "r²SCAN", "starting_structure": "a calculated one from the Alexandria database"}, "ground_state": {"method": "r²SCAN", "program": "our DFT code", "energy_above_hull_meV_per_atom": 108, "magnetic_order": "none"}, "notes_on_the_results": {"notes": ["Within 1.5 eV of the Fermi level the density of states, per eV and atom and averaged over about 0.1 eV, is highest (2.04) at the upper end of that range. Within 1.5 eV of the Fermi level it is lowest (0.76) at −0.50 eV."]}, "run_times": {"this_property": ["Our DFT code, r²SCAN single point with density of states (11 atoms, 180 k-points, 10×10×10 k-mesh for the density of states): 70 s on 16 vCPUs (Intel Xeon)."]}}